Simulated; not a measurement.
{"formula": "MgMnSn", "space_group": "P4/nmm", "property": "magnetic ground state among collinear orders", "method": {"name": "r²SCAN", "program": "dft", "known_error": "On metals of V to Ni other than oxides and halides in our tests, it told rightly whether a magnet has a net moment or is an antiferromagnet in 82 of 96, made strong magnets' net moments 14% too large on average, and gave moments to 13 of 22 that have no magnetic order. Its competing phases and elements may have used any of our builds. Put on one zero, their energies agreed within 0.13 meV per atom in nine of ten, but about one magnetic run in fifty ended in another state."}, "notes": ["The moments are spins alone, and a site's is that within a sphere whose radius is about 0.4 of its atom's shortest bond.", "The values with spin–orbit coupling rest on a further run, with no atom moved and the spins started along c. All the others leave it out.", "Plain r²SCAN's moments in the antiferromagnetic metals that we tested were about right where the measured ones are large, but 1 to 2 μB too high where those are about 2 μB or less. Plain r²SCAN also gives moments, small or large, to many metals that have no magnetic order.", "r²SCAN's large moments on Mn made several metals' volumes over 5% too large in our tests."], "caution": "Some of these results are doubtful; see the notes after them.", "structure": {"origin_choice": 2, "cell": {"a": 4.281, "c": 6.859}, "sites": [["Mg", "2c", 0.25, 0.25, 0.3176], ["Mn", "2a", 0.75, 0.25, 0], ["Sn", "2c", 0.25, 0.25, 0.7433]], "relaxed_in": "r²SCAN", "starting_structure": "a calculated one from the Alexandria database"}, "values": {"magnetic_order": "antiferromagnetic", "kind_of_order_is_decided_in_this_method": true, "net_moment_μB_per_formula_unit": 0.0, "site_moments_μB": {"Mn": [3.88, -3.88]}, "with_spin_orbit": {"sizes_of_spin_moments_μB": {"Mn": 3.88}}, "without_it_on_the_same_k_points": {"sizes_of_spin_moments_μB": {"Mn": 3.88}}, "list_of_orders": [{"order": "the ground state's order (spins opposed in all of the Mn–Mn pairs at 3.04 Å, none at 4.30 Å and none at 6.87 Å)", "energy_meV_per_magnetic_atom": -34}, {"order": "spins opposed in all of the Mn–Mn pairs at 3.04 Å, none at 4.30 Å and all at 6.87 Å", "energy_meV_per_magnetic_atom": -18.2}, {"order": "parallel spins", "energy_meV_per_magnetic_atom": 0}, {"order": "spins opposed in none of the Mn–Mn pairs at 3.04 Å, none at 4.30 Å and all at 6.87 Å", "energy_meV_per_magnetic_atom": 5.0}]}, "ground_state": {"method": "r²SCAN", "program": "dft", "energy_above_hull_meV_per_atom": 0}, "notes_on_the_results": {"notes": ["By their coarse meshes of k-points, the list's energies can be several meV off.", "Spins are opposed in all of the Mn–Mn pairs at 3.03 Å and in none at 4.28 Å. The spins form alternating (100) layers, 2.1 Å apart.", "This is the lowest state found from eight collinear starts. The list's distances and energies, per Mn, are from rougher runs with fewer k-points, on the structure relaxed from parallel spins. With the two compared states relaxed and with the full k-points, this state lies 34 meV per Mn below parallel spins. The list leaves out further states, from +14.2 up."]}}